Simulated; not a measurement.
{"formula": "Li2SnSe3", "space_group": "Cc", "property": "point defect", "of": {"defect": "interstitial Se"}, "method": {"name": "HSE06 supercell at one k-point, with the atoms held where r²SCAN+rVV10 left them after a search in PBEsol, and corrected for its size", "program": "VASP 6.6.1, with our DFT code for the band gap and the permittivities, and pydefect 0.10.1 for the correction", "known_error": "This sort of defect wasn't checked systematically, but donors' levels deeper than 0.1 eV were 0.3 eV from measured ones on average, and anion vacancies' 0.5 eV."}, "notes": ["Charges from +2 to −2 were calculated, in a supercell of 48 atoms whose images lie 10.6 Å apart. There, at one mean-value k-point, away from Γ, VASP relaxed 16 defect structures with PBEsol, and then, with r²SCAN+rVV10, the best at each charge that the defect held. A relaxation stops, often at its first step in the second functional, once it is predicted to gain under 4 meV more in the first or 8 meV in the second, and that gain is counted. One that runs out of steps may have up to 50 meV left. The size correction (after Kumagai and Oba) uses a static permittivity of 7.1 to 9.6 by axis.", "Each charge's spin was chosen at a k-point that splits degenerate levels, and in PBEsol unless another came close there, so a higher one may be the true one. Only its likeliest places were calculated, so a lower one may have been missed. Only the nearest neighbours are listed, so longer bonds may be left out.", "The remaining notes are on the crystal's structure and ground state.", "The gap in r²SCAN+rVV10 is typically 20 to 30% too narrow, by our tests."], "caution": "Some of these results are doubtful; see the notes after them.", "structure": {"cell": {"a": 12.522, "b": 7.21, "c": 7.826, "beta": 120.98}, "sites": [["Li", "4a", 0, 0.0658, 0], ["Li", "4a", 0.1739, 0.4123, 0.5264], ["Sn", "4a", 0.3172, 0.0852, -0.0068], ["Se", "4a", 0.1235, 0.0972, 0.3746], ["Se", "4a", 0.2921, 0.4174, 0.897], ["Se", "4a", 0.4575, 0.0797, 0.3828]], "relaxed_in": "r²SCAN+rVV10", "starting_structure": "a measured one from the Crystallography Open Database"}, "values": {"host_band_gap_eV": 2.21, "stable_charges": [2, 1, 0], "transition_levels": [{"charges": "+2/+1", "above_valence_band_eV": 0.65, "below_conduction_band_eV": 1.56}, {"charges": "+1/0", "above_valence_band_eV": 0.82, "below_conduction_band_eV": 1.39}]}, "ground_state": {"method": "r²SCAN+rVV10", "program": "our DFT code", "energy_above_hull_meV_per_atom": 0, "magnetic_order": "none"}, "notes_on_the_results": {"notes": ["VASP then ran HSE06 on six of the defect's structures and on the perfect cell, with the atoms held. Those are the states that were stable in r²SCAN or might become so, and the hybrid hasn't tested any other charge. The valence-band top is the perfect cell's highest level, moved by r²SCAN's step from its k-point to the true top, and the gap of 2.2 eV is HSE06's by our DFT code. These values leave out spin–orbit coupling, which narrows the ground state's gap by 0.07 eV.", "As the Fermi level rises through the gap, the defect's charge goes from +2 to +1, then 0. (+2/+1) lies 0.65 eV above the valence-band top and 1.56 eV below the conduction-band bottom. (+1/0) lies 0.82 eV above the valence-band top and 1.39 eV below the conduction-band bottom. No negative state was found to be stable in the gap (though the crossing (0/−2) lies only 0.04 eV inside the conduction band).", "Counting from the valence-band top, the study from r²SCAN+rVV10's energies, in the same gap, has (+2/+1) at 0.55 eV; (+1/0) at 0.78 eV; (0/−2) at 2.13 eV.", "At a charge of 0, it has 3 Li at 2.44 to 2.77 Å and 2 Se at 2.51 to 2.73 Å, and one Li atom has moved 1.3 Å away from it. At a charge of +1, with one unpaired electron and 75% of the atoms' spin on two Se, it has 1 Se at 2.31 Å and 1 Li at 2.48 Å, and one Se atom has moved 1.1 Å away from it. At a charge of +2, it has 2 Se at 2.37 to 2.41 Å and 1 Li at 2.58 Å, and one Li atom has moved 1.1 Å away from it.", "At a charge of +2 at least one starting structure didn't settle, or rearranged the whole cell, and is left out.", "The charge +1 is stable by only 0.08 eV, which is within this method's error, so it may not be stable at all."]}, "run_times": {"this_property": ["Our DFT code, r²SCAN single point, 2 runs (12 atoms): 12 s (36 k-points) and 18 s (5×5×5 k-mesh) on 4 vCPUs (AMD EPYC 9R45).", "Our DFT code, r²SCAN single point with band energies, 3 runs (12 atoms): from 23 s (36 k-points, bands at 5 k-points) to 43 s (36 k-points, bands at 75 k-points) on 4 vCPUs (Intel Xeon), summing to 99 s.", "Our DFT code, HSE06 single point (12 atoms, 36 k-points): 84 s on 16 vCPUs (Intel Xeon).", "Our DFT code, r²SCAN DFPT Γ-point phonons, permittivity and Born charges with their ground state (12 atoms, 48 k-points, further k-points of its own for the field's response): 95 s on 16 vCPUs (AMD EPYC).", "pydefect, finite-size charge corrections, 28 runs: 1 to 3 s each on 4 vCPUs (AMD EPYC), summing to 48 s.", "Its runs, timed or not, include those on the perfect crystal, and the semilocal search for the defect's structures."]}}